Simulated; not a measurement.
{"formula": "Nb2MoCo", "space_group": "P4/mmm", "property": "relaxed structure and formation energy", "method": {"name": "r²SCAN", "program": "dft", "known_error": "On magnetic metals in our tests, it missed measured formation enthalpies by 0.08 eV per atom and volumes by 2% on average. Its competing phases and elements may have used any of our builds. Put on one zero, their energies agreed within 0.13 meV per atom in nine of ten, but about one magnetic run in fifty ended in another state."}, "notes": ["A learned potential took the relaxation's first steps, and DFT finished it. No distortion of lower symmetry was looked for, except any that an order of spins or orbitals brings, so the crystal may be unstable against one.", "The hull is built from a list of measured and predicted phases of these elements, in the same method. Most of those were relaxed by a learned potential and then loosely by DFT, which in a few left the potential's cell as it was.", "In our tests the cohesive energies of 22 transition metals missed by 0.4 eV per atom on average, and a compound carries its elements' errors in proportion.", "The states at the Fermi level are averaged over about 0.1 eV.", "The formation energy is relative to bcc Nb, bcc Mo and ferromagnetic fcc Co (lower in r²SCAN than its usual form).", "Our list of phases has no other structure of this formula, so none was compared.", "r²SCAN puts the magnetic metals Cr, Fe and Co too low in energy beside many of their compounds, so one that has been made can seem unstable, most of all where that element is among its competing phases. In our tests, the formation energies of CoSb, Co₂P, Zr₂Co, HfCo₂, FeGe, FeSi and Cr₃Si lay about 0.1 to 0.2 eV per atom above measured ones, but those of Pt's alloys with Cr or Fe (CrPt₃, FePt, FePt₃ and Fe₃Pt) lay about as far below.", "r²SCAN can give a metal moments that are too large, or that the real one lacks, and can choose the wrong order."], "values": {"formation_energy_eV_per_atom": -0.1, "energy_above_hull_meV_per_atom": 29, "cohesive_energy_eV_per_atom": 5.91, "band_gap_eV": 0.0, "states_at_fermi_level_per_eV_per_atom": 0.58, "unenhanced_sommerfeld_coefficient_mJ_per_K2_per_mol_of_atoms": 1.37, "density_g_per_cm3": 9.01, "volume_Å3_per_atom": 15.71, "magnetic_order": "ferromagnetic", "kind_of_order_is_decided_in_this_method": true, "net_moment_μB_per_formula_unit": 1.38, "dimensions_of_bonding": 3, "is_polar": false, "nearest_neighbours_Å": {"Nb–Co": 2.73, "Nb–Mo": 2.73}, "neighbours": {"Nb": "4 Mo at 2.73 Å, 4 Co at 2.73 Å and 6 Nb (4 at 3.14 and 2 at 3.18 Å)", "Mo": "8 Nb at 2.73 Å, 4 Co at 3.14 Å and 2 Mo at 3.18 Å", "Co": "8 Nb at 2.73 Å, 4 Mo at 3.14 Å and 2 Co at 3.18 Å"}, "lowest_mixture_of_other_formulas": [{"formula": "NbCo", "space_group": "Pm-3m", "share_of_atoms": 0.5, "formation_energy_eV_per_atom": -0.127, "structure_is_from": "the Materials Project"}, {"formula": "NbMo", "space_group": "Pm-3m", "share_of_atoms": 0.5, "formation_energy_eV_per_atom": -0.13, "structure_is_from": "OQMD"}], "energy_above_that_mixture_meV_per_atom": 29}, "structure": {"cell": {"a": 4.443, "c": 3.182}, "sites": [["Nb", "2e", 0, 0.5, 0.5], ["Mo", "1a", 0, 0, 0], ["Co", "1c", 0.5, 0.5, 0]], "relaxed_in": "r²SCAN", "before_relaxation": {"source": "a calculated one from the Alexandria database", "space_group": "P4/mmm", "cell": {"a": 4.453, "c": 3.199}, "sites": [["Nb", "2e", 0, 0.5, 0.5], ["Mo", "1a", 0, 0, 0], ["Co", "1c", 0.5, 0.5, 0]]}}, "run_times": {"relaxation_and_ground_state": ["The learned potential PET-OMat, first guess at the structure, which DFT may not use (4 atoms): 7 s on 4 vCPUs (AMD EPYC).", "r²SCAN single point, 12 runs: from 5 s (4 atoms, 504 k-points, light settings) to 39 s (8 atoms, 9×9×9 k-mesh, spin-polarised) on 4 vCPUs (Intel Xeon), summing to 3.7 min.", "r²SCAN single point (16 atoms, 128 k-points, spin-polarised, light settings): 19 s on 16 vCPUs (Intel Xeon).", "r²SCAN relaxation (4 atoms, 588 k-points, spin-polarised, 5 steps): 15 s on 4 vCPUs (Intel Xeon).", "r²SCAN relaxation, 2 runs (spin-polarised, 4 steps): 5 s (8 atoms, 7×7×7 k-mesh) and 8 s (4 atoms, 3,328 k-points) on 16 vCPUs (AMD EPYC).", "r²SCAN single point with band energies (4 atoms, 3,328 k-points, bands at 312 k-points, spin-polarised): 6 s on 16 vCPUs (AMD EPYC).", "Together these used 26 vCPU-minutes."]}}